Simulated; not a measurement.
{"formula": "V(OH)Cl", "space_group": "R3m", "property": "magnetic ground state among collinear orders", "method": {"name": "r²SCAN+U+rVV10 (U = 1 eV on V)", "program": "dft", "known_error": "On oxides and halides with a U in our tests, it told rightly whether a magnet has a net moment or is an antiferromagnet in 158 of 184, missed measured ordered moments by 0.3 μB on average, and gave an order to 10 of 11 that really have none. Its competing phases and elements may have used any of our builds. Put on one zero, their energies agreed within 0.13 meV per atom in nine of ten, but about one magnetic run in fifty ended in another state."}, "notes": ["The moments are spins alone, and a site's is that within a sphere whose radius is about 0.4 of its atom's shortest bond.", "In our tests on oxides, the gap in r²SCAN with a U missed measured ones by 0.5 eV on average, and was about as often too wide as too narrow."], "caution": "Some of these results are doubtful; see the notes after them.", "values": {"magnetic_order": "antiferromagnetic", "kind_of_order_is_decided_in_this_method": true, "net_moment_μB_per_formula_unit": 0.0, "site_moments_μB": {"V": [2.26, -2.26]}, "list_of_orders": [{"order": "the ground state's order (spins opposed in 2/3 of the V–V pairs at 3.41 Å, 2/3 at 5.58 Å and 1/3 at 5.91 Å)", "energy_meV_per_magnetic_atom": -34}, {"order": "spins opposed in 2/3 of the V–V pairs at 3.41 Å, half at 5.58 Å and 1/3 at 5.91 Å", "energy_meV_per_magnetic_atom": -34}, {"order": "spins opposed in 2/3 of the V–V pairs at 3.41 Å, 1/3 at 5.58 Å and 1/3 at 5.91 Å", "energy_meV_per_magnetic_atom": -34}, {"order": "spins opposed in 2/3 of the V–V pairs at 3.41 Å, 2/3 at 5.58 Å and 2/3 at 5.91 Å", "energy_meV_per_magnetic_atom": -34}, {"order": "parallel spins", "energy_meV_per_magnetic_atom": 0}]}, "structure": {"cell": {"a": 3.378, "c": 15.843}, "sites": [["V", "3a", 0, 0, 0], ["O", "3a", 0, 0, 0.2751], ["H", "3a", 0, 0, 0.2141], ["Cl", "3a", 0, 0, 0.765]], "relaxed_in": "r²SCAN+U+rVV10 (U = 1 eV on V)", "starting_structure": "a calculated one from the Alexandria database"}, "ground_state": {"method": "r²SCAN+U+rVV10", "program": "dft", "energy_above_hull_meV_per_atom": 42}, "notes_on_the_results": {"notes": ["By their coarse meshes of k-points, the list's energies can be several meV off.", "Spins are opposed in 2/3 of the V–V pairs at 3.38 Å.", "This is the lowest state found from ten collinear starts. The list's distances and energies, per V, are from rougher runs with fewer k-points, on the structure relaxed from parallel spins. With the two compared states relaxed and with the full k-points, this state lies 43 meV per V below parallel spins. The list leaves out further states, from −34 up.", "By our own fit to the orders' energies, the V–V pairs at 3.41 Å favour opposed spins, yet this order has 1/3 of them parallel. So a non-collinear order, which this search leaves out, is likely to be lower on the undistorted crystal, although this order's distortion can make up for that.", "In its magnetic order, a distortion strains the crystal by up to 0.5% and shifts atoms by up to 0.04 Å, which is averaged out in the structure that is given."]}}